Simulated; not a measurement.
{"formula": "Ni2SiO4", "space_group": "Fd-3m", "property": "the elastic constants, and the bulk, shear and Young's moduli", "method": {"name": "small strains, starting from the crystal as relaxed in BLYP", "program": "our DFT code", "run_in": "BLYP", "as_run": ["Our DFT code strained the relaxed crystal, in BLYP."], "in_general": "The cell is strained slightly along each independent direction, its atoms are relaxed, and the elastic constants are read from the stresses, in the ground state's own method and magnetic order. The moduli are Hill's means for a dense polycrystal at 0 K. They say how a perfect crystal gives at first, and nothing of when it yields or breaks. Our DFT code, VASP or ABINIT gives the forces and stresses, and our own scripts fit the constants to them. Outside our DFT code they also relax the atoms, and they correct VASP's stress for its cutoff."}, "notes": ["Our DFT code strained the relaxed crystal, in BLYP."], "values": {"bulk_modulus_in_GPa": 183, "shear_modulus_in_GPa": 85, "Young's_modulus_in_GPa": 221}, "structure": {"origin_choice": 2, "cell": {"a": 8.205}, "sites": [["Ni", "16c", 0, 0, 0], ["Si", "8b", 0.375, 0.375, 0.375], ["O", "32e", 0.2569, 0.2569, 0.2569]], "relaxed_in": "BLYP", "starting_structure": "a measured one from the Crystallography Open Database"}, "notes_on_the_results": {"notes": ["Elastic constants in GPa (atoms relaxed under strains of about 1%, averaged over magnetic domains): C₁₁ = 295, C₁₂ = 127, C₄₄ = 86.1.", "A polycrystal, by Hill's mean: bulk modulus 183 GPa, shear modulus 85.1 GPa, Young's modulus 221 GPa, Poisson's ratio 0.30."]}, "run_times": {"this_calculation": ["Our DFT code, BLYP relaxation in a fixed cell for the elastic constants, 5 runs (28 atoms, 64 k-points, spin-polarised): from 11 s (1 step) to 30 s (5 steps) on 16 vCPUs, summing to 2.0 min."]}}